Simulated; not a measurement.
{"series": "RuH2(PF3)4* → RuH2(PF3)3* + PF3* on RuAl(100)", "what_changes": "the layer that covers the face", "about": "These values are gathered from the members' own records, and the series may have further members that aren't given here. A pair of members is compared in the methods that have both. The methods disagree on it if two put it in opposite orders, each by more than any stated margin, and it's otherwise too close to tell if one is within that margin. Signs are counted likewise. A percentage is null where the mean size is within the margin. Agreement between methods doesn't show that they're right.", "quantities": [{"quantity": "the top above the free molecule, in eV", "methods_and_checks": ["Plane-wave PAW DFT. rev-vdW-DF2 made the structures and vibrations, from starts that learned potentials proposed, and r²SCAN+rVV10, optB88-vdW and RPBE are single points on those structures. optB88-vdW is close kin to rev-vdW-DF2, so their agreement shows little. RPBE has no dispersion, so it binds large fragments too weakly, to the slab and to each other. A star marks what is adsorbed. Energies are electronic, with no zero-point energy unless they say so. PET-MAD ran with D3 dispersion. A covered cell keeps its whole layer, and no barrier to getting through that is counted. Against 15 barriers of small molecules on Ru, Rh, Ir and NiAl, derived from measurements (three are those of functionals that match molecular beams, one of them RPBE), the mean absolute error was 0.41 eV (46% of the mean size) in rev-vdW-DF2, 0.50 (55%) in r²SCAN+rVV10, 0.35 (39%) in optB88-vdW and 0.16 (18%) in RPBE. On average rev-vdW-DF2 put the 7 from the gas 0.56 eV (77%) too low, the 5 splittings on the surface 0.29 eV (31%) too low and the 3 recombinations 0.28 eV (22%) too high. In rev-vdW-DF2, 29 differences between them of over 0.2 eV (0.87 on average) were 58% off, and 86% had the right sign. So rev-vdW-DF2 missed our pass mark (0.2 eV and 25%, with differences under 50% off and 85% right in sign). RPBE met it. Trends between faces are barely tested. No measured case had a halogen, a precursor or a large ligand, or was on Mo or a silicide. That check is of clean faces. Among spectators only two values were checked, water's binding among O on Ru and CO's barrier to burning among O on Rh (with 0.44 of a layer, against the measured 0.5), and the mean absolute error was 0.18 eV (20% of the mean size) in rev-vdW-DF2, 0.33 (37%) in r²SCAN+rVV10, 0.18 (21%) in optB88-vdW and 0.27 (30%) in RPBE. These are too few for a pass."], "members": [{"member": "none", "note": "On the lowest proposed path DFT couldn't converge this step's saddle, so the barrier is only an estimate, which may be too high or too low.", "rev-vdW-DF2": -0.73, "r²SCAN+rVV10": -0.3, "optB88-vdW": -1.08, "RPBE": 0.69}, {"member": "CH3CH(CH2)CH3*, 3 in the cell, or 1.9 a nm² (CH3CH(CH2)CH3 is isobutyl, C4H9)", "note": "Its own record lists doubts.", "r²SCAN+rVV10": -0.12, "optB88-vdW": -0.7, "RPBE": 1.4}, {"member": "CH3*, 4 in the cell, or 2.5 a nm²", "note": "On the lowest proposed path DFT couldn't converge this step's saddle, so the barrier is only an estimate, which may be too high or too low. Its own record lists doubts.", "r²SCAN+rVV10": -0.77, "optB88-vdW": -1.47, "RPBE": 0.77}, {"member": "C2H5*, 7 in the cell, or 4.3 a nm²", "note": "Its own record lists doubts.", "rev-vdW-DF2": 1.01, "r²SCAN+rVV10": 0.9, "optB88-vdW": 0.6, "RPBE": 3.9}, {"member": "H*, 22 in the cell, or 13.6 a nm²", "note": "On the lowest proposed path DFT couldn't converge this step's saddle, so the barrier is only an estimate, which may be too high or too low. Its own record lists doubts.", "rev-vdW-DF2": -0.9, "r²SCAN+rVV10": -0.76, "optB88-vdW": -1.22, "RPBE": 1.09}, {"member": "Al*, 24 in the cell, or 14.9 a nm²", "note": "Its own record lists doubts.", "rev-vdW-DF2": 0.03, "r²SCAN+rVV10": 0.04, "optB88-vdW": -0.2, "RPBE": 1.11}]}]}